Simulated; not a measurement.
{"formula": "MnHf(AsO4)2", "space_group": "I-4m2", "property": "band gap", "method": {"name": "HSE06, without phonons or spin–orbit coupling, but for the values that name the coupling", "program": "dft", "known_error": "We have no test on such salts of divalent manganese, and in our tests on ten ionic halides without moments, to which it gave 4 to 6 eV, HSE06 was 1.1 to 2.6 eV narrower than the measured band gap."}, "notes": ["Whether the gap is direct is judged in the zone of the magnetic cell, which is twice as large as the crystal's primitive cell and folds its bands.", "Excitations within a partly filled d shell can absorb light far below this gap.", "That is with the moments along c, and is only an estimate, since a magnet's band edges may be other states in the two methods.", "The remaining notes are on the crystal's structure and ground state.", "r²SCAN+U can choose the wrong magnetic order, or give one to a crystal that really has none."], "values": {"band_gap_eV": 4.12, "gap_type": "indirect, but nearly direct", "least_direct_gap_eV": 4.14, "band_gap_with_spin_orbit_eV": 4.12, "sizes_of_the_largest_moments_within_atomic_spheres_μB": {"Mn": 4.31}}, "structure": {"cell": {"a": 6.764, "c": 6.135}, "sites": [["Mn", "2a", 0, 0, 0], ["Hf", "2c", 0, 0.5, 0.25], ["As", "2b", 0, 0, 0.5], ["As", "2d", 0, 0.5, 0.75], ["O", "8i", 0.192, 0, 0.6741], ["O", "8i", 0.3174, 0, 0.0615]], "relaxed_in": "r²SCAN+U (U = 1.7 eV on Mn)", "starting_structure": "a calculated one from the Alexandria database"}, "ground_state": {"method": "r²SCAN+U", "program": "dft", "energy_above_hull_meV_per_atom": 6, "band_gap_eV": 3.04, "band_gap_with_spin_orbit_eV": 3.03, "magnetic_order": "antiferromagnetic"}, "notes_on_the_results": {"notes": ["Spin–orbit coupling doesn't change the gap in r²SCAN+U on this structure, and so is taken not to change HSE06's."]}, "run_times": {"this_property": ["HSE06 single point with band energies (24 atoms, 18 k-points, bands at 4 k-points, spin-polarised): 64 s on 16 vCPUs (AMD EPYC)."]}}